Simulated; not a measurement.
{"formula": "LaRh6Ge4", "space_group": "P-6m2", "property": "Bader charges", "method": {"name": "r²SCAN, with Bader's analysis of the density", "program": "our DFT code", "known_error": "In our tests on over 100 crystals, our DFT code's and VASP's mean charges of an element differed by 0.01 e in the median, and by about 0.3 e at most, in perchlorates, where our DFT code's match a calculation with all the electrons."}, "notes": ["Sites are numbered by element in the order of the structure's list, and are given only where an element's atoms differ by 0.05 e or more.", "A Bader charge is not an oxidation state: in a salt it's usually smaller, and in an alloy it also counts how the atoms share the space.", "Our own script averages the atoms' charges, and gives any maximum of the density on a bond between two like atoms of a non-metal or metalloid to those atoms.", "Electrons between the atoms, as in an electride, count as an atom's unless the density has a maximum there."], "values": {"mean_charges_e": {"La": 1.58, "Rh": -0.44, "Ge": 0.26}, "charges_of_unlike_sites_e": {"Rh1": -0.39, "Rh2": -0.49, "Ge1": 0.46, "Ge2": 0.19}, "mean_basin_volumes_Å3": {"La": 19.7, "Rh": 16.7, "Ge": 13.4}}, "structure": {"cell": {"a": 7.175, "c": 3.883}, "sites": [["La", "1a", 0, 0, 0], ["Rh", "3j", 0.5329, 0.4671, 0], ["Rh", "3k", 0.2013, 0.7987, 0.5], ["Ge", "1c", "1/3", "2/3", 0], ["Ge", "3k", 0.7999, 0.2001, 0.5]], "relaxed_in": "r²SCAN", "starting_structure": "a calculated one from the Materials Project"}, "ground_state": {"method": "r²SCAN", "program": "our DFT code", "energy_above_hull_meV_per_atom": 0, "magnetic_order": "none"}, "run_times": {"this_property": ["Our DFT code, r²SCAN single point with Bader charges (11 atoms, 637 k-points): 68 s on 4 vCPUs (AMD EPYC)."]}}